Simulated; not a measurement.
{"formula": "Eu3In2P4", "space_group": "Pnnm", "property": "the band gap in LAK, TASK, mTASK or HLE17, semilocal stand-ins for a hybrid", "method": {"name": "a meta-GGA made for gaps, starting from the crystal as relaxed in r²SCAN+rVV10", "program": "VASP 6.6.1", "settings": {"functional": "TASK"}, "run_in": "TASK", "in_general": "Each meta-GGA is self-consistent on the ground state's structure and magnetic order, without spin–orbit coupling. Against measured gaps, our mean signed errors for s–p semiconductors and for insulators over 4.5 eV were: TASK +0.1 and −0.5 eV, mTASK +0.4 and +0.5, LAK −0.2 and −2.4, HLE17 −0.3 and −1.7, and r²SCAN −0.6 and −2.5. All were low for oxides with empty d shells, and TASK averaged −0.7 in oxides and fluorides. VASP gives the levels, and our own scripts find the band edges. Any check in GPAW calls Libxc through a wrapper of our own for LAK and HLE17, and makes some of its PAW files afresh.", "caveats": ["In an insulator, potentials of this kind put the f levels of Eu too near the Fermi level. So a real gap that involves them usually comes out too small, and is often missing where the shell holds electrons."]}, "notes": ["In an insulator, potentials of this kind put the f levels of Eu too near the Fermi level. So a real gap that involves them usually comes out too small, and is often missing where the shell holds electrons."], "structure": {"cell": {"a": 6.549, "b": 15.943, "c": 4.272}, "sites": [["Eu", "2a", 0, 0, 0], ["Eu", "4g", 0.2903, 0.1974, 0], ["In", "4g", 0.1425, 0.4114, 0], ["P", "4g", 0.2301, 0.8298, 0], ["P", "4g", 0.2472, 0.5692, 0]], "relaxed_in": "r²SCAN+rVV10", "starting_structure": "a measured one from the Crystallography Open Database"}, "values": {"band_gap_in_TASK_in_eV": 0, "excess_of_the_least_direct_gap_over_the_band_gap_in_TASK_in_eV": null}, "notes_on_the_results": {"notes": ["Band gap in TASK, by VASP, on the structure and in the magnetic order that r²SCAN+rVV10 gave: none, as the valence and conduction bands overlap, by at least 0.05 eV. It is a half-metal, with a gap of 1.69 eV in the minority spin. It keeps the ground state's symmetry and order of moments, so a gapped state with the orbitals or the charges ordered otherwise would be missed.", "Band gap in r²SCAN+rVV10 itself, by our DFT code in the ground state: none, as the valence and conduction bands overlap, by at least 0.13 eV.", "Moments within atomic spheres in TASK: Eu 6.82 μB (r²SCAN+rVV10 has 6.78)."]}, "run_times": {"this_calculation": ["VASP, TASK ground state and band-edge search, including its r²SCAN start (18 atoms, 48 k-points, spin-polarised): 4.6 h on 16 vCPUs (Intel Xeon)."]}}